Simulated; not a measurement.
{"formula": "MgRu2Al10", "space_group": "Cmcm", "property": "optical response and colour of a metal", "method": {"name": "r²SCAN", "program": "dft", "known_error": "In our tests on 21 metals, its reflectance near 633 nm missed the measured one by 4 percentage points in the median, but by 19 to 28 in copper, TiN and AuAl₂, and in an earlier test by 38 in VN."}, "notes": ["The spectrum is that of independent particles, without local fields or spin–orbit coupling. The free electrons' damping isn't calculated, but taken as 0.1 eV. The transitions between bands are smeared by 0.1 eV, and their lifetimes, which would smooth peaks and dips, are left out.", "A reflectance is a flat surface's at normal incidence, and the colour is that of its mirror reflection in daylight. They and ε are means over polarisations. The film is free-standing and has that mean ε, and the sunlight is AM1.5G. The sphere is far smaller than the wavelength, and a value for a range is a mean over photon energy. The dip is the lowest clear local minimum from 390 to 750 nm, and its place is only rough.", "The lowest plasmon is taken as the first energy at which ε₁ rises through zero with an ε₂ under 2, or under 5 if that zero is sharp. The strongest peak of energy loss can lie far higher. Over 8 eV ε₁ often grazes zero, so the plasmon can be many eV wide, and another zero could have counted. Its energy hasn't been tested against measurement."], "values": {"unscreened_plasma_energy_of_free_electrons_eV": 2.37, "least_unscreened_plasma_energy_over_polarisations_eV": 2.12, "polarisation_of_plasmon_and_onset": "along b", "lowest_plasmon_eV": 17.4, "interband_onset_eV": null, "reflectance_percent": {"450 nm": 60, "550 nm": 58, "633 nm": 55, "650 nm": 54}, "permittivity_at_633_nm": {"ε1": 11, "ε2": 28}, "dip_in_reflectance": {"wavelength_nm": 690, "reflectance_percent": 54}, "interband_ε2": {"0.5 eV": 64, "0.75 eV": 42, "1 eV": 34, "1.25 eV": 32, "1.5 eV": 29, "2 eV": 28, "3 eV": 23, "5 eV": 11}, "colour_CIELAB": {"L*": 81, "a*": -2, "b*": -2, "C*": 3}, "sunlight_absorbed_by_an_opaque_piece_percent": 42, "daylight_through_a_10_nm_film_percent": 13, "width_of_hyperbolic_range_eV": 0.0, "absorption_of_a_small_sphere_in_water_um2_per_um3": {"400 to 700 nm": 8.9, "700 to 1350 nm": 3.9}, "mean_interband_ε2_from_800_to_2500_nm": 38}, "structure": {"cell": {"a": 9.063, "b": 10.144, "c": 8.979}, "sites": [["Mg", "4c", 0, 0.1344, 0.25], ["Ru", "8d", 0.25, 0.25, 0], ["Al", "8e", 0.2295, 0, 0], ["Al", "8f", 0, 0.1465, 0.5974], ["Al", "8f", 0, 0.3737, 0.0398], ["Al", "8g", 0.1516, 0.6295, 0.25], ["Al", "8g", 0.2167, 0.3627, 0.25]], "relaxed_in": "r²SCAN", "starting_structure": "a guess, made by putting other elements into a known structure and scaling its cell"}, "ground_state": {"method": "r²SCAN", "program": "dft", "energy_above_hull_meV_per_atom": 9, "magnetic_order": "none"}, "notes_on_the_results": {"notes": ["The free electrons' plasma energy is 2.37 eV (2.1 along a, 2.5 along b and 2.5 along c). The plasmon is given for light polarised along b, where the crystal conducts best. That polarisation's ε₁ first rises through zero at 0.55 eV, but with an ε₂ of 61 that is too damped to count as a plasmon. The lowest zero that is sharp, or has little loss, is the plasmon at 17.40 eV.", "For light polarised along b, the ε₂ of the transitions between bands is already over 1 at 0.3 eV, the lowest energy that is looked at, so no onset is given. A clear window, in which it stays under 1 just above the plasmon, is looked for only where the plasmon lies under 5 eV.", "At 633 nm, depending on the polarisation, it reflects 56% along a, 50% along b and 59% along c, a contrast of 9 points.", "The absorption of a small sphere of it in water has no strong, clear peak between 0.5 and 5 eV, but rises to 47 μm² per μm³ by 5 eV. The sphere's plasmon needs ε₁ near −3.5 and a small ε₂.", "From 2.32 eV to 3.31 eV, ε₁ is negative for one polarisation and positive for another, and that is the widest of several such stretches. But to count as hyperbolic it has to be larger in size than ε₂ in both, and no such range is 0.05 eV wide. Within that stretch it comes nearest at 2.92 eV, where ε is −7.5 + 24i along a, 2.2 + 21i along b and −6.9 + 24i along c."]}, "run_times": {"this_property": ["r²SCAN single point with independent-particle optics (26 atoms, 150 k-points, 75-point k-mesh for the optics, 217 bands, k·p interpolation between the k-points): 62 s on 16 vCPUs (AMD EPYC)."]}}